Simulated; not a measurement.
{"formula": "YbIn3", "space_group": "Pm-3m", "property": "sound speeds, the Debye temperature, and rough estimates of the thermal conductivity", "method": {"name": "Christoffel's equation for sound, starting from the crystal as relaxed in r²SCAN+D4", "program": "dft", "run_in": "r²SCAN+D4", "by_quantity": ["Debye temperature, longitudinal speed of sound, transverse speed of sound: r²SCAN+D4, from the elastic constants"], "in_general": "The elastic constants, from strained cells in the ground state's own method, give the speeds and the Debye temperature. Cahill's model gives the conductivity of a glass, and Slack's formula a rough one for the crystal, with no scattering calculated and the anharmonicity guessed from Poisson's ratio. In our test on 51 measured crystals, with r²SCAN's elastic constants, Slack's was typically off by a factor of 2.6, either way. The ground state's own program gives the stresses. Our own scripts fit the elastic constants to them, and apply the published formulas."}, "values": {"longitudinal_sound_speed_of_a_polycrystal_in_km/s": 3.36, "shear_sound_speed_of_a_polycrystal_in_km/s": 1.98, "Debye_mean_of_the_sound_speeds_in_km/s": 2.19, "highest_sound_speed_in_any_direction_in_km/s": 3.46, "lowest_sound_speed_in_any_direction_in_km/s": 1.82, "acoustic_impedance_of_a_polycrystal_in_MRayl": 30.0, "Debye_temperature_from_the_elastic_constants_in_K": 226, "least_lattice_thermal_conductivity_at_300_K_by_Cahill's_model_in_W/(m_K)": 0.47, "lattice_thermal_conductivity_at_300_K_by_Slack's_formula_in_W/(m_K)": null}, "structure": {"cell": {"a": 4.585}, "sites": [["Yb", "1a", 0, 0, 0], ["In", "3c", 0, 0.5, 0.5]], "relaxed_in": "r²SCAN+D4", "starting_structure": "a measured one from the Crystallography Open Database"}, "notes_on_the_results": {"notes": ["Sound, from the elastic constants by the DFT code's r²SCAN+D4: in a polycrystal 3.36 km/s lengthwise and 1.98 in shear, from a bulk modulus of 54.2 GPa, a shear modulus of 35.1 GPa and a density of 8.92 g/cm³. Its acoustic impedance is 30.0 MRayl.", "The three waves' speeds in km/s are 3.24, 2.10 and 2.10 along a. Over all directions they range from 1.82 to 3.46.", "Debye temperature: 226 K, from a mean speed of 2.19 km/s, which is over the single crystal's directions and weights the slowest waves most.", "Cahill's model gives 0.47 W/(m K) at 300 K for the conductivity that its lattice would have as a glass, which is roughly the least that it could have.", "In r²SCAN+D4 it is a metal, whose electrons carry and scatter heat, so Slack's estimate is left out.", "A scan of these strained cells with the program dftd4 found no sharp step in D4."]}, "run_times": {"this_calculation": ["r²SCAN+D4 relaxation in a fixed cell for the elastic constants, 3 runs (4 atoms, 16×16×16 k-mesh, 1 step): 12 to 49 s each on 16 vCPUs, summing to 91 s.", "dftd4, D4 dispersion coefficients under strain (4 atoms): 1 s on 4 vCPUs (Intel Xeon).", "Together these used 24 vCPU-minutes."]}}